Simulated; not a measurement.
{"reaction": "[TaO(OH)₄(H₂O)]⁻ + C₂H₄O₃ ⇌ [Ta(C₂H₂O₃)(OH)₄]⁻ + 2 H₂O", "what": "Exchange of hydroxide, oxide or water for C₂H₄O₃, to give Ta(V) with 1 × glycolate, at a net charge of −1", "ligand": {"name": "glycolate", "as_a_neutral_molecule": "C₂H₄O₃", "SMILES_without_its_movable_protons,_and_with_its_donors_numbered": "[O-:1]CC([O-:2])=[O:3]"}, "about": "An equilibrium in water at 25 °C and infinite dilution, of the sort that decides what wet etches, cleans and polishes dissolve and keep in solution. A complex here has one central atom, and is given in its lowest form found, with whatever number of bound waters that has. Ions and ligands are crossed to fill series, so many of these species would really precipitate, polymerise or react further, or form too slowly to be seen, and none of that is considered.", "series": ["Exchange of hydroxide, oxide or water for C₂H₄O₃, to give M(V) with 1 × glycolate, at a net charge of −1", "Exchange of hydroxide, oxide or water for L, with a charge of 0, to give Ta(V) with 1 × L, at a net charge of −1", "Exchange of hydroxide, oxide or water for C₂H₄O₃, to give Ta(V) with n × glycolate, at a net charge of −1", "Exchange of hydroxide, oxide or water for C₂H₄O₃, to give Ta(V) with 1 × glycolate, at a net charge of q"], "method": {"solvent": "There are two models of the water, both inside a continuum. The fuller one gives each solute 12 explicit outer waters, beyond any that are bound to its centre. The other has no outer waters. The continuum has no hydrogen bonds, and hydrates small or highly charged ions too weakly, so without outer waters a reaction that neutralises charge is often too favourable by many powers of ten.", "structures": "The learned potential OrbMol-v2, with a cheap continuum and corrections from DFT, searched the number of bound waters, the donors, the protons' places, the shape and the conformation. The lowest forms were then relaxed in B3LYP-D4 by PySCF, in C-PCM water with SMD's radii, with def2-SVP on H to F, def2-TZVP on heavier atoms (less the main groups' f functions), and diffuse functions on N, chalcogens and halogens. They were ranked by their free energy in ωB97M-V, the main method, less 8 kJ/mol for each bound water, which is our estimate of its gain from outer waters. The lowest was given outer waters, as were any close second and any likely form with one or two more bound waters, which may last only among outer ones. The lowest of those was then taken, by that method and the potential's vibrations, or by DFT's own where those were in doubt. It's used in every method. The model with no outer waters uses the form from which that cluster was begun, which needn't be its own lowest. Except under its clusters, a species is described below as it is with no outer waters.", "outer_waters": "The learned potential searched about 250 arrangements of the outer waters on that form, and B3LYP-D4 relaxed the whole of the likeliest cluster in which the solute keeps its protons and ligands. Its vibrations are from one-sided differences of DFT's forces, less the potential's estimate of their anharmonic error. A solute X has the chemical potential of X(H₂O)₁₂, less that of (H₂O)₁₂ at a twelfth of the liquid's concentration. One minimum so stands for the liquid's many arrangements. Bound waters may come off as it relaxes, which leaves more than 12 outer ones, and those further ones are subtracted at water's own chemical potential. The solute's conformation isn't searched again among the waters, so it may keep an inner hydrogen bond that they would really open. A free ligand, or an ion with only water's ligands, usually has the mean of two or three independent searches. Any CCSD(T) value with outer waters is ωB97M-V's, plus what CCSD(T) changes in the reaction without them, in which each proton is for this counted as H₃O⁺ less H₂O. There is none if a species has another form among the waters.", "free_energies": "All methods share the terms for nuclear motion: a rigid rotor with B3LYP-D4's unscaled harmonic vibrations, from differences of its forces, with Grimme's free-rotor entropy for modes under about 100 cm⁻¹. Small imaginary wavenumbers, which waters' nearly free turns often give, count as real. The terms include the spin's multiplicity and the symmetry number, which for a complex and its clusters is that of its donors on the nearest ideal polyhedron, halved if it's chiral and its ligand isn't. A linear complex has the whole molecule's, if that is larger. Other forms, conformers and orbital degeneracy aren't counted. Solutes are at 1 mol/L, and water is the pure liquid.", "stand_ins": "So it searched again, with a closed-shell element standing in for the centre, for the forms and outer waters of [TaO(OH)₄(H₂O)]⁻, and for the forms and outer waters of [Ta(C₂H₂O₃)(OH)₄]⁻. DFT relaxed both results with the real element, and the second was taken if it was clearly lower or a new form.", "energies": "Final energies are single points by PySCF, in the def2-TZVPD basis with density fitting, in SMD's continuum of water at 25 °C, with SMD18's radii for Br and I and at least 2 Å for each metal. Elements past Kr have def2's scalar-relativistic core potentials, and there is no other relativity, no spin–orbit coupling and no counterpoise correction. The second continuum is C-PCM, with 1.2 times the van der Waals radii (1.32 Å for H, and at least 2.4 Å for metals) and no surface tensions. The values in a vacuum are on the same structures. There most ions with two or more negative charges don't bind their last electrons, which only the basis holds in. CCSD(T) is a composite estimate of its basis limit in a vacuum, with ωB97M-V's solvation energy added: Hartree–Fock in quadruple zeta, MP2's correlation extrapolated from triple and quadruple zeta (both by PySCF), and Psi4's DLPNO-CCSD(T) less its local MP2 in triple zeta, with its normal cut-offs, but for a tight one on pairs and looser ones on triples. The bases are jun-cc-pV(n+d)Z for H, B to F and Al to Cl, cc-pwCVnZ for the d block, and aug-cc-pwCVnZ less its highest diffuse shell for the heavier p block, with core potentials from Cu on. The d block's outer cores and the heavier p block's d shells are correlated, and other cores are frozen. On 14 small reactions of ours, the local approximation was 0.014 eV (0.6% of their mean size) from canonical CCSD(T) on average, and at most 0.04 eV (3%), and bound every complex a little too weakly. The local approximation can err more for a metal's oxo ions than for other species. On seven such reactions it was within 0.04 eV of canonical CCSD(T) for four, and off by 1.0, 2.2 and 2.3 powers of ten for the rest, the last being for HMnO₄'s pKa with no outer waters, which it puts at −2.0 against the canonical −4.3 (about 50% off).", "water": "With outer waters, a water molecule's chemical potential is the step from (H₂O)₁₂ to (H₂O)₁₃, by the means of about 16 searches of each. Without them, it's that of one molecule in the continuum, at 55.34 mol/L.", "properties": "Charges, spins and Wiberg's bond orders are of ωB97M-V's orbitals in SMD, in intrinsic atomic orbitals that are built on the free atoms' Hartree–Fock orbitals. The frontier levels are that calculation's too, where the lowest empty one is often a diffuse state, and the dipole is about the centre of mass.", "tests": "Of 464 species that were searched again with twice the starts, 13 came out over 14 kJ/mol lower with outer waters, which is 2.5 powers of ten in a constant, and 13 as much higher. The largest fall was 25 kJ/mol. Of 925 searches of outer waters on ions that had several, 1 ended over 25 kJ/mol above their middle one, or the lower of two. Such a stray is left out, but wouldn't be noticed in a complex with a ligand, which nearly always has only one. In 189 reactions with no outer waters, ωB97M-V/def2-QZVPPD was 2.9 kJ/mol from the main method on average (4.2% of their free energies' mean size). In 189 reactions with no outer waters, ωB97M-V by Psi4 was 0.9 kJ/mol from the main method on average (1.3% of their free energies' mean size).", "runs": "The runs below include those on rival forms, whose warnings needn't apply to the forms that are used."}, "results": [{"model": "with 12 outer waters", "equation": "[TaO(OH)₄(H₂O)]⁻ + C₂H₄O₃ ⇌ [Ta(C₂H₂O₃)(OH)₄]⁻ + 2 H₂O", "known_error": "We found too few measured constants of this sort to check it. As a rough guide, this is the check of our binding constants. Against 553 binding constants that were measured, or follow from measured constants, ωB97M-V's values with 12 outer waters were 2.5 powers of ten off on average (50% of their mean size), with a mean error of +1.8.", "scatter": "Independent searches of one solute's outer waters scatter by about 6 kJ/mol, which here is a standard deviation of about 1.4 in the value.", "log₁₀ K of exchange": {"ωB97M-V": 9.4, "PBE0-D3(BJ)": 11.1, "r²SCAN-D4": 10.3}}, {"model": "with no outer waters", "equation": "[TaO(OH)₄(H₂O)]⁻ + C₂H₄O₃ ⇌ [Ta(C₂H₂O₃)(OH)₄]⁻ + 2 H₂O", "known_error": "We found too few measured constants of this sort to check it. As a rough guide, this is the check of our binding constants. Against 553 binding constants that were measured, or follow from measured constants, ωB97M-V's values with no outer waters were 9.3 powers of ten off on average (185% of their mean size), with a mean error of +9.3.", "log₁₀ K of exchange": {"ωB97M-V": 11.6, "PBE0-D3(BJ)": 11.9, "r²SCAN-D4": 12.0, "LC-ωPBE-D3(BJ)": 12.5}, "in_another_continuum": {"ωB97M-V in C-PCM": 13.5}}], "free_energy's_parts_kJ_per_mol": {"ωB97M-V energy in a vacuum": -139.7, "ωB97M-V SMD solvation": 84.2, "B3LYP-D4 nuclear motion, with spin and symmetry": -11.0, "total with no outer waters": -66.4, "ωB97M-V change to the model with outer waters": 12.8, "total with 12 outer waters": -53.6}, "species": [{"species": "[TaO(OH)₄(H₂O)]⁻", "spin": "singlet", "coordination_number": 6, "shape": "distorted octahedral", "opposite_each_other": ["H₂O and O", "OH and OH", "OH and OH"], "bonds_to_the_centre": [{"donor": "O", "B3LYP-D4_lengths_Å": [1.787], "ωB97M-V_bond_orders": [1.6]}, {"donor": "OH", "B3LYP-D4_lengths_Å": [1.994, 2.007, 2.034, 2.035], "ωB97M-V_bond_orders": [0.76, 0.73, 0.65, 0.65]}, {"donor": "H₂O", "B3LYP-D4_lengths_Å": [2.523], "ωB97M-V_bond_orders": [0.16]}], "ωB97M-V_charges_e": {"Ta": 1.88, "H₂O": 0.1, "OH, on average": -0.53, "O": -0.88}, "most_positive_proton": {"on": "O", "ωB97M-V_charge_e": 0.424, "B3LYP-D4_bond_length_Å": 0.97}, "ωB97M-V_levels_eV": {"highest filled": -10.027, "lowest empty": 0.773}, "ωB97M-V_dipole_D": 13.28, "ωB97M-V_SMD_solvation_energy_kJ_per_mol": -378.6, "CCSD_T1_diagnostic": 0.0188, "B3LYP-D4_zero_point_energy_kJ_per_mol": 201.5, "symmetry_number": 4, "searched": {"relaxations by the learned potential": 528, "constitutions ranked by DFT": 20, "forms that DFT began to relax": 14}, "other_forms": [{"form": "[Ta(OH)₆]⁻", "spin": "singlet", "shape": "octahedral", "donors": {"OH": 6}, "free_energy_above_it_with_no_outer_waters_kJ_per_mol": {"ωB97M-V": -2.2, "PBE0-D3(BJ)": 0.2, "r²SCAN-D4": -2.7, "LC-ωPBE-D3(BJ)": -3.8}}, {"form": "[TaO(OH)₄]⁻", "spin": "singlet", "shape": "trigonal bipyramidal", "donors": {"OH": 4, "O": 1}, "free_energy_above_it_with_no_outer_waters_kJ_per_mol": {"ωB97M-V": -0.4, "PBE0-D3(BJ)": -6.9, "r²SCAN-D4": -1.3, "LC-ωPBE-D3(BJ)": -3.8}}], "forms_compared_with_outer_waters": {"about": "Each is from its own search, and as DFT left it. Their free energies are by ωB97M-V and the learned potential's vibrations, and are unsure by about 10 kJ/mol. ", "forms": [{"form": "[TaO(OH)₄(H₂O)]⁻", "spin": "singlet", "shape": "octahedral", "donors": {"H₂O": 1, "OH": 4, "O": 1}, "free_energy_kJ_per_mol": 0}, {"form": "[Ta(OH)₆]⁻", "spin": "singlet", "shape": "octahedral", "donors": {"OH": 6}, "free_energy_kJ_per_mol": 18}]}, "its_clusters_with_outer_waters": [{"hydrogen_bonds_given_to_the_outer_waters": 6, "hydrogen_bonds_taken_from_them": 7, "ωB97M-V_charge_on_them_e": -0.27, "B3LYP-D4_bonds_to_the_centre_Å": {"O": [1.789], "OH": [1.971, 2.011, 2.039, 2.081], "H₂O": [2.426]}, "ωB97M-V_chemical_potential_less_that_with_no_outer_waters_kJ_per_mol": -10.8}, {"hydrogen_bonds_given_to_the_outer_waters": 4, "hydrogen_bonds_taken_from_them": 7, "ωB97M-V_charge_on_them_e": -0.29, "B3LYP-D4_bonds_to_the_centre_Å": {"O": [1.802], "OH": [1.969, 2.004, 2.025, 2.089], "H₂O": [2.365]}, "ωB97M-V_chemical_potential_less_that_with_no_outer_waters_kJ_per_mol": -11.0}]}, {"species": "C₂H₄O₃", "spin": "singlet", "the_ligands'_movable_protons_are_on": {"alcohol O": 1, "carboxyl O": 1}, "most_positive_proton": {"on": "O", "ωB97M-V_charge_e": 0.424, "B3LYP-D4_bond_length_Å": 0.982}, "ωB97M-V_most_negative_donor's_charge_e": -0.62, "ωB97M-V_levels_eV": {"highest filled": -10.455, "lowest empty": 0.948}, "ωB97M-V_dipole_D": 5.84, "ωB97M-V_SMD_solvation_energy_kJ_per_mol": -55.4, "CCSD_T1_diagnostic": 0.0144, "B3LYP-D4_zero_point_energy_kJ_per_mol": 174.5, "symmetry_number": 1, "searched": {"relaxations by the learned potential": 132, "constitutions ranked by DFT": 1, "forms that DFT began to relax": 4}, "its_clusters_with_outer_waters": [{"hydrogen_bonds_given_to_the_outer_waters": 2, "hydrogen_bonds_taken_from_them": 3, "ωB97M-V_charge_on_them_e": 0.04, "ωB97M-V_chemical_potential_less_that_with_no_outer_waters_kJ_per_mol": 9.9}, {"hydrogen_bonds_given_to_the_outer_waters": 2, "hydrogen_bonds_taken_from_them": 3, "ωB97M-V_charge_on_them_e": 0.03, "ωB97M-V_chemical_potential_less_that_with_no_outer_waters_kJ_per_mol": 11.9}, {"hydrogen_bonds_given_to_the_outer_waters": 2, "hydrogen_bonds_taken_from_them": 4, "ωB97M-V_charge_on_them_e": 0.0, "ωB97M-V_chemical_potential_less_that_with_no_outer_waters_kJ_per_mol": 14.1}]}, {"species": "[Ta(C₂H₂O₃)(OH)₄]⁻", "spin": "singlet", "coordination_number": 6, "shape": "distorted octahedral", "opposite_each_other": ["OH and OH", "OH and alcohol O of C₂H₂O₃", "OH and carboxyl O of C₂H₂O₃"], "bonds_to_the_centre": [{"donor": "alcohol O of C₂H₂O₃", "B3LYP-D4_lengths_Å": [1.972], "ωB97M-V_bond_orders": [0.81]}, {"donor": "carboxyl O of C₂H₂O₃", "B3LYP-D4_lengths_Å": [2.17], "ωB97M-V_bond_orders": [0.42]}, {"donor": "OH", "B3LYP-D4_lengths_Å": [1.967, 1.968, 1.978, 1.993], "ωB97M-V_bond_orders": [0.83, 0.82, 0.8, 0.76]}], "ωB97M-V_charges_e": {"Ta": 1.97, "C₂H₂O₃": -1.14, "OH, on average": -0.46}, "most_positive_proton": {"on": "O", "ωB97M-V_charge_e": 0.406, "B3LYP-D4_bond_length_Å": 0.967}, "ωB97M-V_levels_eV": {"highest filled": -9.874, "lowest empty": 0.845}, "ωB97M-V_dipole_D": 7.41, "ωB97M-V_SMD_solvation_energy_kJ_per_mol": -288.2, "CCSD_T1_diagnostic": 0.0185, "B3LYP-D4_zero_point_energy_kJ_per_mol": 251.6, "symmetry_number": 1, "searched": {"relaxations by the learned potential": 352, "constitutions ranked by DFT": 56, "forms that DFT began to relax": 18}, "other_forms": [{"form": "[TaO(C₂H₂O₃)(OH)₂]⁻", "spin": "singlet", "shape": "square pyramidal", "donors": {"alcohol O of C₂H₂O₃": 1, "carboxyl O of C₂H₂O₃": 1, "O": 1, "OH": 2}, "free_energy_above_it_with_no_outer_waters_kJ_per_mol": {"ωB97M-V": 11.5, "PBE0-D3(BJ)": 3.3, "r²SCAN-D4": 12.2, "LC-ωPBE-D3(BJ)": 9.5}}], "B3LYP-D4_harmonic_wavenumbers_cm⁻¹": "66 86 109 122 159 173 192 220 244 251 267 289 296 333 346 369 446 489 518 538 547 557 574 592 647 656 725 772 932 1017 1124 1236 1326 1360 1424 1664 3023 3073 3811 3820 3832 3834", "B3LYP-D4_atoms_Å": "Ta 0.000 0.000 0.000; O -0.029 1.964 0.184; C 0.403 2.854 -0.808; C 0.938 2.060 -1.998; O 0.858 0.777 -1.835; O 1.393 2.613 -3.004; H 1.205 3.515 -0.432; H -0.424 3.498 -1.157; O 1.775 -0.264 0.805; O -1.773 -0.050 -0.875; O -0.817 -0.340 1.758; O 0.321 -1.788 -0.819; H 2.304 -1.073 0.794; H -2.216 -0.845 -1.203; H -1.780 -0.281 1.842; H -0.230 -2.074 -1.562", "its_clusters_with_outer_waters": [{"hydrogen_bonds_given_to_the_outer_waters": 4, "hydrogen_bonds_taken_from_them": 8, "ωB97M-V_charge_on_them_e": -0.28, "B3LYP-D4_bonds_to_the_centre_Å": {"alcohol O of C₂H₂O₃": [1.992], "carboxyl O of C₂H₂O₃": [2.156], "OH": [1.937, 1.95, 1.988, 2.042]}, "ωB97M-V_chemical_potential_less_that_with_no_outer_waters_kJ_per_mol": -4.2}], "the_first_cluster's_B3LYP-D4_atoms_Å": "Ta 0.000 0.000 0.000; O 0.220 1.889 0.591; C 0.705 2.914 -0.232; C 0.898 2.368 -1.639; O 0.680 1.092 -1.731; O 1.237 3.089 -2.581; H 1.677 3.295 0.130; H 0.003 3.765 -0.271; O 1.711 -0.512 0.752; O -1.828 0.290 -0.862; O -0.976 -0.591 1.581; O 0.175 -1.602 -1.164; H 2.194 -1.385 0.761; H -2.608 -0.025 -0.372; H -1.964 -0.501 1.601; H -0.450 -1.680 -1.912; O -1.044 2.755 2.878; H -0.550 2.488 2.067; H -0.911 1.991 3.477; O -3.625 -0.118 1.350; H -4.323 -0.533 1.878; H -3.683 0.863 1.518; O -0.387 0.292 4.088; H -0.622 -0.125 3.220; H -0.833 -0.238 4.765; O 2.954 -2.876 0.954; H 2.975 -2.904 1.939; H 2.188 -3.432 0.678; O 0.668 2.578 -5.246; H -0.176 3.018 -5.428; H 0.866 2.789 -4.303; O -3.506 2.568 1.619; H -2.664 2.666 2.127; H -3.251 2.767 0.688; O -2.635 2.876 -1.032; H -3.356 2.904 -1.678; H -2.304 1.941 -1.055; O 3.062 -2.578 3.719; H 2.774 -1.630 3.696; H 2.359 -3.043 4.196; O 2.313 0.048 3.414; H 1.416 0.153 3.803; H 2.131 -0.036 2.450; O 0.692 -4.058 -0.118; H -0.004 -4.259 0.525; H 0.443 -3.176 -0.499; O -1.830 -1.166 -3.226; H -1.104 -0.751 -3.744; H -1.959 -0.556 -2.463; O 0.496 -0.049 -4.287; H 0.477 0.781 -4.812; H 0.663 0.283 -3.378"}], "run_times": ["a search by a learned potential (OrbMol-v2, with a cheap continuum), with single points by B3LYP-D4 in C-PCM water in PySCF, 3 runs (3 to 13 atoms): 18 to 87 s each on 8 vCPUs (AMD EPYC).", "relaxation of the likeliest forms by B3LYP-D4 in C-PCM water, in PySCF, 5 runs (13 to 22 atoms): 68 to 591 s each on 8 vCPUs (AMD EPYC, Intel Xeon).", "a search by a learned potential (OrbMol-v2, with a cheap continuum), with single points and forces by B3LYP-D4 in C-PCM water in PySCF, 2 runs (16 to 22 atoms): 181 to 1,173 s each on 8 vCPUs (AMD EPYC, Intel Xeon).", "a search by a learned potential (OrbMol-v2, with a cheap continuum and a closed-shell stand-in for the centre), with single points by B3LYP-D4 in C-PCM water in PySCF (13 atoms): 87 s on 8 vCPUs (AMD EPYC).", "a search by a learned potential (OrbMol-v2, with a cheap continuum and a closed-shell stand-in for the centre), with single points and forces by B3LYP-D4 in C-PCM water in PySCF, 2 runs (16 to 22 atoms): 122 to 647 s each on 8 vCPUs (AMD EPYC).", "relaxation of the likeliest forms by B3LYP-D4 in C-PCM water, in PySCF, 3 runs (3 to 9 atoms): 17 to 101 s each on 4 vCPUs (AMD EPYC).", "vibrations by B3LYP-D4 in C-PCM water, in PySCF, 3 runs (3 to 10 atoms): 5 to 181 s each on 4 vCPUs (AMD EPYC, Intel Xeon).", "def2-TZVPD single points in PySCF, in four functionals in SMD water, and in ωB97M-V also in C-PCM and a vacuum, 17 runs (3 to 19 atoms): 11 to 663 s each on 4 vCPUs (AMD EPYC, Intel Xeon).", "vibrations by B3LYP-D4 in C-PCM water, in PySCF, 4 runs (13 to 16 atoms): 161 to 335 s each on 16 vCPUs (AMD EPYC, Intel Xeon).", "a search for forms with more bound waters by a learned potential (OrbMol-v2, with a cheap continuum), with single points by B3LYP-D4 in C-PCM water in PySCF, 2 runs (16 to 19 atoms): 44 to 57 s each on 8 vCPUs (AMD EPYC, Intel Xeon).", "a search of outer waters by a learned potential (OrbMol-v2, with a cheap continuum), 8 runs (45 to 52 atoms): 697 to 974 s each on 32 vCPUs (AMD EPYC).", "relaxation with outer waters by B3LYP-D4 in C-PCM water, in PySCF, 13 runs (45 to 52 atoms): 409 to 1,377 s each on 16 vCPUs (AMD EPYC, Intel Xeon).", "a search of outer waters by a learned potential (OrbMol-v2, with a cheap continuum), with a closed-shell stand-in for the centre, 5 runs (49 to 52 atoms): 736 to 1,327 s each on 32 vCPUs (AMD EPYC, Intel Xeon).", "def2-TZVPD single points in PySCF, in three functionals in SMD water, 7 runs (45 to 49 atoms): 509 to 1,106 s each on 16 vCPUs (AMD EPYC, Intel Xeon).", "vibrations with outer waters by B3LYP-D4 in C-PCM water, in PySCF, 9 runs (45 to 52 atoms): 1,273 to 2,627 s each on 32 vCPUs (AMD EPYC, Intel Xeon).", "def2-TZVPD single points in PySCF, in three functionals in SMD water (52 atoms): 629 s on 32 vCPUs (AMD EPYC)."]}